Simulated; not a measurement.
{"formula": "In2GaBi", "space_group": "P2_1/m", "property": "optical response and colour of a metal", "method": {"name": "r²SCAN+rVV10", "program": "dft", "known_error": "In our tests on 21 metals, its reflectance near 633 nm missed the measured one by 4 percentage points in the median, but by 19 to 28 in copper, TiN and AuAl₂, and in an earlier test by 38 in VN."}, "notes": ["The spectrum is that of independent particles, without local fields or spin–orbit coupling. The free electrons' damping isn't calculated, but taken as 0.1 eV. The transitions between bands are smeared by 0.1 eV, and their lifetimes, which would smooth peaks and dips, are left out.", "A reflectance is a flat surface's at normal incidence, and the colour is that of its mirror reflection in daylight. They and ε are means over polarisations. The film is free-standing and has that mean ε, and the sunlight is AM1.5G. The sphere is far smaller than the wavelength, and a value for a range is a mean over photon energy.", "The lowest plasmon is taken as the first energy at which ε₁ rises through zero with an ε₂ under 2, or under 5 if that zero is sharp. The strongest peak of energy loss can lie far higher. Over 8 eV ε₁ often grazes zero, so the plasmon can be many eV wide, and another zero could have counted. Its energy hasn't been tested against measurement."], "caution": "The crystal's structure or ground state is in some doubt; see the notes after the results.", "structure": {"cell": {"a": 4.496, "b": 5.153, "c": 8.99, "beta": 97.39}, "sites": [["In", "2e", -0.0923, 0.25, 0.0863], ["In", "2e", 0.3982, 0.25, 0.8228], ["Ga", "2e", 0.4217, 0.25, 0.2942], ["Bi", "2e", 0.8352, 0.25, 0.5646]], "relaxed_in": "r²SCAN+rVV10", "starting_structure": "a calculated one from the Alexandria database"}, "values": {"unscreened_plasma_energy_of_free_electrons_eV": 6.97, "least_unscreened_plasma_energy_over_polarisations_eV": 6.39, "polarisation_of_plasmon_and_onset": "in the direction in which the crystal conducts best", "lowest_plasmon_eV": 12.26, "interband_onset_eV": null, "reflectance_percent": {"450 nm": 83, "550 nm": 84, "633 nm": 84, "650 nm": 84}, "permittivity_at_633_nm": {"ε1": -35, "ε2": 24}, "interband_ε2": {"0.5 eV": 184, "0.75 eV": 110, "1 eV": 79, "1.25 eV": 56, "1.5 eV": 39, "2 eV": 22, "3 eV": 7.7, "5 eV": 2.8}, "plasmonic_quality_−ε1/ε2_at_633_nm": 1.5, "colour_CIELAB": {"L*": 93, "a*": 0, "b*": 0, "C*": 0}, "sunlight_absorbed_by_an_opaque_piece_percent": 15, "daylight_through_a_10_nm_film_percent": 13, "width_of_hyperbolic_range_eV": 0.0, "absorption_of_a_small_sphere_in_water_um2_per_um3": {"400 to 700 nm": 5.9, "700 to 1350 nm": 1.5}, "mean_interband_ε2_from_800_to_2500_nm": 86}, "ground_state": {"method": "r²SCAN+rVV10", "program": "dft", "energy_above_hull_meV_per_atom": 78, "magnetic_order": "none"}, "notes_on_the_results": {"notes": ["The free electrons' plasma energy is 6.97 eV (7.4 along b, 7.1 at 32° from c and 6.4 at 39° from a). The plasmon is given for light polarised in the direction in which the crystal conducts best. With the transitions between bands, the lowest plasmon lies at 12.26 eV, where that polarisation's ε₁ rises through zero and ε₂, with the free electrons' part, is 0.30.", "Up to 8 eV, the mean ε₂ of the transitions between bands has a local peak of 2.9 at 5.1 eV. For light polarised in the direction in which the crystal conducts best, the ε₂ of the transitions between bands is already over 1 at 0.3 eV, the lowest energy that is looked at, so no onset is given. A clear window, in which it stays under 1 just above the plasmon, is looked for only where the plasmon lies under 5 eV.", "At 633 nm, depending on the polarisation, the reflectance runs from 80 to 87%, a contrast of 7 points.", "The absorption of a small sphere of it in water has no strong, clear peak between 0.5 and 5 eV, but rises to 151 μm² per μm³ by 5 eV. The sphere's plasmon needs ε₁ near −3.5 and a small ε₂.", "The remaining notes are on the crystal's structure and ground state.", "The crystal's relaxation moved far from the starting structure."]}, "run_times": {"this_property": ["r²SCAN+rVV10 single point with independent-particle optics (8 atoms, 280 k-points, 140-point k-mesh for the optics, 115 bands, k·p interpolation between the k-points): 37 s on 16 vCPUs (Intel Xeon)."]}}